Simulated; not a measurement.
{"film": "amorphous SnO₂", "guest": "Mn", "charge": "+3", "method": "Plane-wave PAW DFT in our DFT code, at Γ, in fixed periodic cells with one added atom of the guest. Many starts were proposed by a learned potential, and r²SCAN found every structure here, with a cutoff of 330 eV, coarse grids and a held total spin. Energies are single points at those structures, with a free spin and the program's search for lower electronic states, in r²SCAN, r²SCAN+rVV10 and PBEsol at 570 eV, and in HSE06 and DD-PBE0 at 510 eV. (The cutoffs are smooth, and the program's warnings quote their upper ends, 10% higher.) Another method may prefer another site, spin or path than r²SCAN's. DD-PBE0 is PBE0 with 1/ε∞ of exact exchange, here 0.23. A full shell with a wide gap was tested for a magnetic state only in r²SCAN. There is no spin–orbit coupling, and no thermal or zero-point term. A cell's highest filled and lowest empty Kohn–Sham levels are given where they lie at the guest, shifted for its images, which can put them outside the gap.", "cells": "The film is modelled by 6 periodic cells, with no surface, which were chosen from 8 for a low energy and a wide gap. First the learned potential PET-MAD-S 1.6 quenched them from the melt at a median rate of about 60 K/ps, with springs to keep hot anions from pairing. r²SCAN, in an earlier build of our DFT code, then aged each by keeping whichever of over 100 local disturbances lowered it, and r²SCAN+rVV10 relaxed it to zero stress. This record uses 2 of them.", "check_against_measurements": "This film and charge haven't been checked. In the method's main check, which it missed, singly charged ions' barriers in SiO₂ and As₂Se₃ were about a quarter too low. Six looser comparisons were from 56% too low to 31% too high, and four disputed or doubtful measurements were missed by factors of 2 to 9.", "known_errors": "Cells' barriers scatter by a median 21% of their mean. A missed chain leaves a barrier too high, and a missed site too low. Searched twice as hard from another seed, 11 barriers under 2.8 eV moved by a mean of 7% (37% at worst). Higher ones are usually too high: 11 moved by a mean of 12% (39% at worst), mostly downwards. The RPA, at r²SCAN's structures, differed from 113 full shells' barriers by a mean of 4%, and VASP's r²SCAN from 14 barriers by 1%. In cells four times as large, 9 barriers at charge +1 moved by a mean of 1.4%, and 3 other saddles weren't found again. Real films have rarer and deeper traps, and other defects, than a few small cells do.", "film_alone": {"atoms_in_a_cell": {"O": 70, "Sn": 35}, "density_g_per_cm3": 6.86, "r²SCAN_permittivity_at_Γ_as_a_median_of_three_cells": {"static": 14.66, "optical": 4.26}, "gap_at_Γ_eV": {"r²SCAN": 1.22, "r²SCAN+rVV10": 1.19, "PBEsol": 0.62, "HSE06": 2.26, "DD-PBE0": 2.8}}, "definitions": "A cell's barrier is the highest top on the lowest chain of hops found that takes the guest from its lowest site to a site at least 10 Å away, and counts from the lowest site. The search, in r²SCAN, pulled the guest from the low sites in many directions, ran elastic bands between some of them, converged the saddles that mattered, and relaxed to both sides of each. The other methods were run only at the first site and r²SCAN's one or two highest tops, so they can miss their own highest. It's that atom's own barrier, with no field and no other defect. The charge is the whole cell's, and the barrier has no correction for its images. The film's strain energy is that of its atoms as they stand, with the guest taken away, over the untouched film. Its lasting change compares the last site with the first, each emptied and relaxed. Two of the film's atoms count as bonded up to 0.33 Å over their covalent radii's sum, unless both are Si, Ge, B or P and they share two or more N, O or C neighbours. A bond is listed as broken or made only if their distance also changes by over 0.5 Å, and a metal's contacts with metals, Si or Ge aren't listed.", "methods_spread_percent_of_r²SCAN's": 31, "methods_agree_on_the_cells'_order": true, "rates": {"about": "log₁₀ of the rate a second of such a move, from each method's mean barrier, with an assumed prefactor of 10¹³ a second, no field, and the film and the charge unchanged. An error of 0.2 eV is 1.5 powers of ten at 400 °C.", "100 °C": {"r²SCAN": -42.2, "r²SCAN+rVV10": -42.8, "PBEsol": -47.8, "HSE06": -30.9, "DD-PBE0": -32.1, "r²SCAN's_slowest_and_fastest_cells": [-50.8, -33.6]}, "400 °C": {"r²SCAN": -17.6, "r²SCAN+rVV10": -17.9, "PBEsol": -20.7, "HSE06": -11.3, "DD-PBE0": -12.0, "r²SCAN's_slowest_and_fastest_cells": [-22.4, -12.8]}}, "by_cell": {"cell 2": {"search": "14 paths that a learned potential proposed, 951 pulls and 31 bands met 568 sites and 105 converged saddles, in 46,105 force calls, of which the last 9,367 gained little or nothing. It had gone on from a lower site that was found after it first ended.", "barrier_eV": {"PBEsol": 4.82, "HSE06": 4.34, "DD-PBE0": 4.36}, "r²SCAN": {"lowest_site": {"film's_bonds_changed": {"broken": {"Sn–O": 34}, "made": {"Sn–O": 27}}, "neighbours_Å": "O 1.84, O 1.88, O 1.88, O 1.89, O 1.91, O 1.94", "guest's_Bader_charge_e": 2.05, "cell's_moment_μB": 4.0, "guest's_Hirshfeld_moment_μB": 2.69, "film's_strain_energy_eV": 6.16}, "highest_top": {"distance_from_the_lowest_site_Å": 8.3, "film's_bonds_changed_since_then": {"broken": {"Sn–O": 20}, "made": {"Sn–O": 25}}, "guest's_Bader_charge_e": 1.73, "cell's_moment_μB": 4.0, "guest's_Hirshfeld_moment_μB": 3.51, "highest_filled_level": {"over_the_film's_valence_edge_eV": -0.37, "share_on_the_guest": 0.44}, "film's_strain_energy_eV": 4.46, "atoms_within_3.6_Å_of_the_guest_xyz": "O -0.07 -0.72 -1.66; O 0.04 0.25 1.83; O 1.93 0.31 -0.45; O -0.92 1.47 -1.02; O 0.68 -1.86 0.88; O -2.35 0.31 0.73; Sn 0.84 0.99 -2.25; Sn -1.42 -1.32 1.78; Sn 2.24 -0.88 1.71; O -1.97 -2.22 0.03; Sn -1.36 -2.25 -1.92; Sn -2.96 0.90 -1.29; O -0.88 3.05 1.31"}, "hops": [{"top_eV": 4.23, "top_is": "the highest point of a pull or a band, as no saddle converged", "neighbours_at_the_top_Å": "O 1.71, O 1.78, O 1.87, O 2.04, O 2.43", "next_site_eV": 0.88, "neighbours_there_Å": "O 1.80, O 1.87, O 1.88, O 1.88, O 2.06, O 2.10", "guest_moves_Å": 2.4, "film's_largest_move_Å": 1.4}, {"top_eV": 3.69, "top_is": "the highest point of a pull or a band, as no saddle converged", "neighbours_at_the_top_Å": "O 1.79, O 1.87, O 1.93, O 2.02, O 2.02, O 2.15", "next_site_eV": 0.59, "neighbours_there_Å": "O 1.87, O 1.89, O 1.89, O 1.91, O 1.92, O 2.09", "guest_moves_Å": 0.2, "film's_largest_move_Å": 3.2, "lesser_sites_passed": 2}, {"top_eV": 2.8, "neighbours_at_the_top_Å": "O 1.81, O 1.82, O 1.87, O 2.63", "next_site_eV": 0.72, "guest_moves_Å": 2.3, "film's_largest_move_Å": 1.0}, {"top_eV": 4.31, "top_is": "the highest point of a pull or a band, as no saddle converged", "neighbours_at_the_top_Å": "O 1.77, O 1.97, O 2.11, O 2.13, O 2.38, O 2.54", "next_site_eV": 1.55, "neighbours_there_Å": "O 1.88, O 1.90, O 1.93, O 2.01, O 2.07", "guest_moves_Å": 3.4, "film's_largest_move_Å": 2.2, "lesser_sites_passed": 5}, {"top_eV": 3.82, "top_is": "the highest point of a pull or a band, as no saddle converged", "neighbours_at_the_top_Å": "O 1.84, O 1.86, O 1.88, O 2.00", "next_site_eV": 0.71, "neighbours_there_Å": "O 1.93, O 1.95, O 1.96, O 1.99, O 2.00", "guest_moves_Å": 7.3, "film's_largest_move_Å": 1.7, "lesser_sites_passed": 9}, {"next_site_eV": 2.5, "neighbours_there_Å": "O 1.86, O 1.89, O 1.91, O 1.96, O 2.21", "guest_moves_Å": 7.1, "film's_largest_move_Å": 1.3, "lesser_sites_passed": 6}], "film's_bonds_changed_at_the_end": {"broken": {"Sn–O": 21}, "made": {"Sn–O": 27}}, "lasting_change_in_the_film_eV": -1.15}}}, "doubts": ["Some of these results are doubtful; see the notes after them."], "notes_on_the_results": {"doubts": ["At the lowest site in cell 1, in r²SCAN, r²SCAN+rVV10, PBEsol, HSE06 and DD-PBE0, an electron lies in the film, away from the guest.", "At the lowest site in cell 1, the state in PBEsol has a moment of about 2 μB, but the structure was found with 4.", "At the lowest site in cell 1, the program questions the state or energy in HSE06 and DD-PBE0 (gap_may_close).", "At the lowest site in cell 2, in r²SCAN, r²SCAN+rVV10, PBEsol, HSE06 and DD-PBE0, an electron lies in the film, away from the guest.", "At the lowest site in cell 2, the program questions the state or energy in HSE06 and DD-PBE0 (gap_may_close)."]}, "run_times": ["further relaxations at one charge, in r²SCAN at the searches' cutoff, in our DFT code, 2 runs (106 atoms): 136 to 167 s each on one H100.", "a stretch of the search for hops, in r²SCAN at the searches' cutoff, in our DFT code, 10 runs (106 atoms): 641 to 3,518 s each on one H100.", "searches for saddles and their ends with a learned potential, and not DFT, 8 runs (106 atoms): 458 to 762 s each on one shared H100.", "saddles from proposed paths, in r²SCAN at the searches' cutoff, in our DFT code, 4 runs (106 atoms): 228 to 437 s each on one H100.", "bands that could complete a lower chain, in r²SCAN at the searches' cutoff, in our DFT code, 4 runs (106 atoms): 43 to 107 s each on one H100.", "relaxations of the film with the guest taken out, in r²SCAN at the searches' cutoff, in our DFT code, 4 runs (105 atoms): 225 to 601 s each on 4 vCPUs (AMD EPYC 9755).", "single points in r²SCAN, with the search for lower states, in our DFT code, 10 runs (105 to 106 atoms): 61 to 1,021 s each on 8 vCPUs (AMD EPYC 9755).", "single points in r²SCAN, then r²SCAN+rVV10, then PBEsol, with the search for lower states, in our DFT code, 4 runs (106 atoms): 208 to 259 s each on 8 vCPUs (AMD EPYC 9755).", "single points in HSE06, then DD-PBE0, with the search for lower states, in our DFT code, 4 runs (106 atoms): 28 to 37 s each on one H100."]}